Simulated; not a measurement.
{"formula": "CrNbF6", "space_group": "P-1", "property": "refractive index and optical absorption", "method": {"name": "r²SCAN+U by independent particles, moved to HSE06's gap, without excitons, local fields, phonons or spin–orbit coupling", "program": "dft", "known_error": "We have no test on magnets, and in our tests on 54 other crystals with direct gaps over 1.2 eV, it missed the refractive index measured below the gap by 3% on average."}, "notes": ["The onsets share the error of HSE06's gap. In our tests on 44 magnetic insulators of 3d metals, HSE06 missed the measured gap, mostly an edge of absorption, by 0.7 eV on average, and was usually too wide.", "The remaining notes are on the crystal's structure and ground state.", "r²SCAN+U can choose the wrong magnetic order, or give one to a crystal that really has none."], "caution": "Some of these results are doubtful; see the notes after them.", "values": {"refractive_index_at_long_wavelengths": 1.64, "electronic_permittivity": 2.7, "refractive_index_at_589_nm": 1.74, "refractive_index_at_589_nm_by_polarisation": {"at 42° from a": 1.59, "at 43° from c": 1.69, "nearly perpendicular to the ac plane": 1.95}, "birefringence_at_long_wavelengths": 0.185, "birefringence_at_589_nm": 0.357, "abbe_number": null, "onset_of_direct_absorption_at_1_per_μm_eV": 2.56, "onset_above_band_gap_eV": 0.08, "onset_of_direct_absorption_at_10_per_μm_eV": 2.91, "direct_absorption_at_589_nm_per_μm": 0, "efficiency_of_an_ideal_solar_cell_0.5_μm_thick_by_direct_absorption_percent": 10.0}, "structure": {"cell": {"a": 5.174, "b": 5.203, "c": 5.565, "alpha": 63.89, "beta": 89.95, "gamma": 62.65}, "sites": [["Cr", "1a", 0, 0, 0], ["Nb", "1f", 0.5, 0, 0.5], ["F", "2i", 0.1294, 0.1121, 0.2578], ["F", "2i", 0.2542, 0.1207, 0.7571], ["F", "2i", 0.4065, 0.4499, 0.2747]], "relaxed_in": "r²SCAN+U (U = 1 eV on Cr)", "starting_structure": "a calculated one from the Alexandria database"}, "ground_state": {"method": "r²SCAN+U", "program": "dft", "energy_above_hull_meV_per_atom": 30, "magnetic_order": "antiferromagnetic", "kind_of_order_is_decided_in_this_method": false}, "notes_on_the_results": {"notes": ["Every transition is moved up by 1.55 eV, which makes the least direct gap 2.56 eV, as in HSE06. The band gap in HSE06 is 2.47 eV, and without phonons nothing is absorbed between the two.", "The transition across r²SCAN+U's least direct gap is forbidden or nearly so: its Kane energy 2|p|²/m is under 0.01 eV. No transition at that point up to 3.0 eV higher has a mean Kane energy of 1 eV.", "Some polarisation reaches 1 per μm at 2.56 eV, and at 3.07 eV all of them do, a spread of 0.52 eV. The first polarisation lies at 52° from b and the last at 45° from a, 89° apart. In between, the strongest absorption falls back to 0.62 per μm, at 2.78 eV.", "Up to 10 eV, the mean ε₂, smoothed by 0.1 eV, has 8 peaks, of which the lowest in energy and the most prominent are 2.4 at 3.0 eV, 1.2 at 4.0 eV, 0.75 at 4.5 eV and 2.8 at 9.1 eV.", "The mean index rises by 0.3195 from 656 to 486 nm, for an Abbe number of 2.3, which doesn't count, since the crystal absorbs at or near those wavelengths.", "The mean indices, the absorption, its onsets and the efficiency are from n and k averaged over the three principal polarisations, whose permittivities are the eigenvalues of the complex tensor. The electronic permittivity is the mean of those eigenvalues in the static limit, and so needn't be the mean index squared.", "Sunlight (AM1.5G) offers 6.6 mA/cm² above the band gap of 2.47 eV, of which a film 500 nm thick on a mirror, with no reflection at its front, absorbs 5.0 by direct transitions. With only the radiative loss of a perfect absorber with that gap, a film's efficiency would be 10.0%. That is as uncertain as the absorption near the edge.", "The shift exceeds the gap that it corrects, so the strength of the absorption near the edge is uncertain. Where that absorption is strong, the index is uncertain too, even at long wavelengths. In a magnet one shift for all transitions is crude, and those within an ion's own shell, which colour many such crystals, are missing.", "The remaining notes are on the crystal's structure and ground state.", "The magnetic order is undecided, since the lowest states are too close to rank with confidence.", "The gap depends on the order: in r²SCAN+U and on the same k-points, another state, with a net moment of 5.0 μB per formula unit, has a gap that is 0.15 eV narrower.", "The crystal has moments on Nb, which has no U, and in our tests on such compounds the gap in r²SCAN+U was typically a third of HSE06's."]}, "run_times": {"this_property": ["HSE06 single point with band energies (16 atoms, 32 k-points, bands at 1 k-point, spin-polarised): 29 s on 16 vCPUs (AMD EPYC).", "r²SCAN+U single point with independent-particle optics (16 atoms, 196 k-points, 139 bands, k·p interpolation between the k-points, spin-polarised): 98 s on 16 vCPUs (AMD EPYC).", "r²SCAN+U single point with independent-particle optics (16 atoms, 196 k-points, 1 k-point for the optics, 42 empty bands, spin-polarised): 68 s on 16 vCPUs (AMD EPYC).", "Together these used 52 vCPU-minutes."]}}